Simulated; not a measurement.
{"formula": "La2HfO5", "space_group": "C2/c", "property": "lattice thermal conductivity", "of": {"temperature_K": 300}, "method": {"name": "the phonons' Boltzmann equation with three-phonon, four-phonon and isotope scattering, and wave-like tunnelling between branches, on forces from r²SCAN", "program": "The DFT code, phono3py 4.13 and FourPhonon 1.3, with our own scripts for the force constants", "known_error": "In our test of r²SCAN near 300 K on 7 crystals with such strongly damped phonons, it was typically a factor of 1.4 from the measured value, and mostly too low."}, "notes": ["The crystal is taken as perfectly ordered, and any mixing of its elements on one kind of site, as in a solid solution, would usually lower the conductivity, and greatly if their masses differ widely.", "The conductivity is a mean over directions, for the perfect lattice as it is at 0 K, whether or not that survives to this temperature.", "The force constants were fitted to the forces in 86 randomly displaced supercells, with Born charges found by perturbation theory with r²SCAN.", "The strongest bonds set the cubic forces' share, which says little of a loosely held atom.", "The carriers' medians are weighted by the heat that each mode carries, and that of the free path needn't be the product of the other two. These medians follow whichever modes still carry the heat, so more scattering can raise them.", "Branches are counted from the lowest at each wavevector.", "The phonons' mesh has 450 wavevectors, and a listed mode's share of the heat is that of all its equivalent wavevectors together. The modes nearest Γ also stand for the longer waves that the mesh misses, so their shares, and those of the lowest frequencies, depend on the mesh.", "Tunnelling between branches is in the conductivity, and is left out of the shares of the heat and of the medians.", "An element's sites are numbered in the order in which the structure lists them.", "Wavevectors q are in the reciprocal axes of the conventional cell.", "The values leave out spin–orbit coupling.", "The remaining notes are on the crystal's structure and ground state.", "The gap in r²SCAN is typically 20 to 30% too narrow, by our tests."], "caution": "Some of these results are doubtful; see the notes after them.", "values": {"conductivity_W_per_m_K": 2.8, "conductivity_by_axis_W_per_m_K": {"a": 2.6, "b": 2.9, "c": 2.9}, "principal_conductivities_W_per_m_K": [2.6, 2.9, 2.9], "isotopically_pure_conductivity_W_per_m_K": 2.8, "conductivity_in_100_nm_grains_W_per_m_K": 2.2, "conductivity_by_axis_within_one_100_nm_grain_W_per_m_K": {"a": 2.1, "b": 2.2, "c": 2.4}, "frequency_below_which_heat_is_carried_in_100_nm_grains_cm-1": {"50%": 65, "90%": 291}, "percent_of_heat_by_the_lowest_three_branches_in_100_nm_grains": 59, "lattice_thermal_diffusivity_mm2_per_s": 1.2, "isochoric_heat_capacity_MJ_per_m3_K": 2.25, "heat_carriers": {"median_free_path_nm": 20, "median_speed_km_per_s": 2.7, "median_lifetime_ps": 6.5, "percent_of_heat_capacity_that_carries_half_the_heat": 0.7}, "frequency_below_which_heat_is_carried_cm-1": {"50%": 51, "90%": 231}, "percent_of_heat_by_frequency_cm-1": {"0 to 50": 46, "50 to 100": 28, "100 to 150": 10, "150 to 200": 4, "200 to 250": 2, "250 to 300": 2, "300 to 350": 2, "over 350": 5}, "percent_of_heat_by_branch": {"1": 21, "2": 29, "3": 19, "4": 1, "5": 2, "6": 2, "7 to 48": 27}, "modes_that_carry_the_most_heat": [{"branch": 3, "at": "q = (0, 1/9, 0)", "equivalent_wavevectors": 2, "frequency_cm-1": 39, "speed_km_per_s": 5.8, "lifetime_ps": 18, "percent_of_heat": 3.4}, {"branch": 2, "at": "q = (1/5, 0, 0)", "equivalent_wavevectors": 2, "frequency_cm-1": 16, "speed_km_per_s": 2.7, "lifetime_ps": 82, "percent_of_heat": 2.8}, {"branch": 3, "at": "q = (1/5, 0, 0)", "equivalent_wavevectors": 2, "frequency_cm-1": 33, "speed_km_per_s": 5.4, "lifetime_ps": 19, "percent_of_heat": 2.7}, {"branch": 1, "at": "q = (1/5, 1/9, 0)", "equivalent_wavevectors": 4, "frequency_cm-1": 28, "speed_km_per_s": 3.1, "lifetime_ps": 30, "percent_of_heat": 2.6}, {"branch": 2, "at": "q = (1/5, 1/9, −1/5)", "equivalent_wavevectors": 4, "frequency_cm-1": 34, "speed_km_per_s": 2.8, "lifetime_ps": 28, "percent_of_heat": 2.4}, {"branch": 2, "at": "q = (0, 1/9, 0)", "equivalent_wavevectors": 2, "frequency_cm-1": 23, "speed_km_per_s": 3.4, "lifetime_ps": 38, "percent_of_heat": 2.4}, {"branch": 2, "at": "q = (1/5, 1/9, 0)", "equivalent_wavevectors": 4, "frequency_cm-1": 29, "speed_km_per_s": 3.1, "lifetime_ps": 25, "percent_of_heat": 2.3}, {"branch": 1, "at": "q = (0, 0, 1/5)", "equivalent_wavevectors": 2, "frequency_cm-1": 25, "speed_km_per_s": 2.9, "lifetime_ps": 36, "percent_of_heat": 2.1}], "heat_capacity_weighted_anharmonic_linewidth_percent_of_frequency": 4.1, "cubic_forces_at_classical_thermal_displacements_percent_of_harmonic": 14, "four_phonon_percent_of_heat_carrying_phonons_scattering": 9, "tunnelling_percent_of_conductivity": 19}, "structure": {"cell": {"a": 11.718, "b": 5.624, "c": 7.889, "beta": 110.5}, "sites": [["La", "8f", 0.1712, 0.4739, 0.3325], ["Hf", "4a", 0, 0, 0], ["O", "4e", 0, 0.1319, 0.25], ["O", "8f", 0.1367, 0.2475, 0.0347], ["O", "8f", 0.1473, 0.2409, 0.6031]], "relaxed_in": "r²SCAN", "starting_structure": "a calculated one from the Alexandria database"}, "ground_state": {"method": "r²SCAN", "program": "dft", "energy_above_hull_meV_per_atom": 49, "magnetic_order": "none"}, "notes_on_the_results": {"notes": ["The direction of the lowest principal value lies 4° from the normal to b and c.", "The conductivity would be 8% higher without four-phonon scattering, and unchanged in the relaxation-time approximation.", "Our own correction for the longest sound waves, which phono3py's mesh samples poorly, gives 13% of the conductivity.", "The grains' walls are taken to scatter every phonon. The conductivity in grains includes 0.52 W/(m K) of tunnelling, which was calculated again with the walls' scattering added to the modes' widths. The values by axis within one grain include tunnelling.", "Tunnelling isn't calculated again for the mean values without four-phonon scattering and with one isotope of each element, but is held at 0.52 W/(m K).", "By the fitted force constants, the lowest optical mode at Γ is 86 cm⁻¹, moving the atoms mostly along a, with 94% of its kinetic energy on La; and the lowest mode of the waves that double the cell, at the zone-boundary point q = (1, 0, 0), is 50 cm⁻¹, with 72% of its kinetic energy on La and 28% on O (15% on O2 and 13% on O3). A mode can be low because its atoms are heavy, so these shares needn't show which atom is held most loosely.", "At 300 K its phonons are strongly damped. Heat then also shifts their frequencies, which is left out, and can change the value by a third or more.", "A separate calculation of its harmonic spectrum, by frozen waves, found no imaginary mode at its own wavevectors.", "The remaining notes are on the crystal's structure and ground state.", "Another structure of this formula, one from the Materials Project in space group Pnma, lies 22 meV per atom below the crystal."]}, "run_times": {"this_property": ["Drawing of randomly displaced supercells: 2 s on 4 vCPUs (Intel Xeon).", "r²SCAN single point, 62 runs: from 5 s (48 atoms, 2×2×2 k-mesh) to 51 s (80 atoms, 2×2×2 k-mesh) on 16 vCPUs, summing to 15 min.", "r²SCAN single point, 28 runs: from 11 s (48 atoms, 6 k-points) to 23 s (64 atoms, 4 k-points) on 4 vCPUs (AMD EPYC), summing to 7.3 min.", "r²SCAN DFPT permittivity and Born charges with their ground state (16 atoms, 45 k-points, further k-points of its own for the field's response): 15 s on 16 vCPUs (AMD EPYC).", "phono3py and FourPhonon, phonon Boltzmann transport with three-phonon scattering and randomly sampled four-phonon processes, after a fit of force constants to given forces (16 atoms, 450 three-phonon q-points): 6.3 min on 16 vCPUs (AMD EPYC).", "Together these used 6.1 vCPU-hours."]}}